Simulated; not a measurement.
{"formula": "V6O13", "space_group": "C2/m", "property": "the elastic constants, and the bulk, shear and Young's moduli", "method": {"name": "small strains, starting from the crystal as relaxed in PBE", "program": "our DFT code", "run_in": "PBE", "as_run": ["Our DFT code strained the relaxed crystal, in PBE."], "by_quantity": ["bulk modulus: PBE, Hill's mean"], "in_general": "The cell is strained slightly along each independent direction, its atoms are relaxed, and the elastic constants are read from the stresses, in the ground state's own method and magnetic order. The moduli are Hill's means for a dense polycrystal at 0 K. They say how a perfect crystal gives at first, and nothing of when it yields or breaks. Our DFT code, VASP or ABINIT gives the forces and stresses, and our own scripts fit the constants to them. Outside our DFT code they also relax the atoms, and they correct VASP's stress for its cutoff.", "caveats": ["The ground state's runs didn't search the filling of the open d or f shell, so a state of lower energy, perhaps with a gap, may have been missed."]}, "notes": ["Our DFT code strained the relaxed crystal, in PBE."], "values": {"bulk_modulus_in_GPa": 161, "shear_modulus_in_GPa": 64, "Young's_modulus_in_GPa": 170}, "structure": {"cell": {"a": 11.926, "b": 3.683, "c": 10.25, "beta": 100.71}, "sites": [["V", "4i", 0.0886, 0, 0.6393], ["V", "4i", 0.1467, 0, -0.0027], ["V", "4i", 0.2088, 0, 0.3604], ["O", "2a", 0, 0, 0], ["O", "4i", 0.0635, 0, 0.4064], ["O", "4i", 0.1131, 0, 0.8046], ["O", "4i", 0.1757, 0, 0.1975], ["O", "4i", 0.2535, 0, 0.5969], ["O", "4i", 0.3203, 0, 0.9991], ["O", "4i", 0.3786, 0, 0.3841]], "relaxed_in": "PBE", "starting_structure": "a measured one from the Crystallography Open Database"}, "notes_on_the_results": {"notes": ["Elastic constants in GPa (atoms relaxed under strains of about 2%, x along a and y in the plane of a and b): C₁₁ = 280, C₁₂ = 159, C₁₃ = 93.9, C₂₂ = 331, C₂₃ = 97.8, C₃₃ = 197, C₄₄ = 59.5, C₅₅ = 61.7, C₆₆ = 52.8, C₁₅ = 1.8, C₂₅ = −0.6, C₃₅ = 4.4, C₄₆ = −1.7.", "A polycrystal, by Hill's mean: bulk modulus 161 GPa, shear modulus 64.1 GPa, Young's modulus 170 GPa, Poisson's ratio 0.32."]}, "run_times": {"this_calculation": ["Our DFT code, PBE relaxation in a fixed cell for the elastic constants, 9 runs (19 atoms, 980 k-points, spin-polarised): from 2.9 min (5 steps) to 11 min (7 steps) on 16 vCPUs (AMD EPYC), summing to 75 min."]}}